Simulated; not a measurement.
{"formula": "K3Y2NpTe6", "space_group": "C2/m", "property": "refractive index and optical absorption", "method": {"name": "r²SCAN+rVV10 by independent particles, moved to HSE06's gap, without excitons, local fields, phonons or spin–orbit coupling", "program": "dft", "known_error": "We have no test on magnets, and in our tests on 54 other crystals with direct gaps over 1.2 eV, it missed the refractive index measured below the gap by 3% on average."}, "notes": ["In a magnet one shift for all transitions is crude, and those within an ion's own shell, which colour many such crystals, are missing. With Np, spin–orbit coupling could lower the edge by anything from almost nothing to about 1.2 eV, and no value from this spectrum is corrected for that. If p, d or f levels of Np and Te form a band edge, spin–orbit coupling mixes them, which can brighten a weak or forbidden transition, though not one that parity forbids, and can shrink the spread between polarisations. r²SCAN+rVV10 misplaces the f levels of Np, so the transitions from or to them are unreliable.", "Spin–orbit coupling, which is left out, splits a partly filled f shell, and may change the gap and this spectrum markedly.", "The onsets share the error of HSE06's gap. We have no test on such magnets, and in our tests on four magnetic dioxides of actinides HSE06 missed the measured gap by 0.3 eV on average.", "Coordinates of k are in the reciprocal axes of the conventional cell.", "The remaining notes are on the crystal's structure and ground state.", "A partly filled 5f shell has several states in r²SCAN, and a calculation can end in one that is up to 0.1 eV per atom above the lowest, with another gap and another ranking of the magnetic orders.", "The ground state's moments on neptunium are the spins alone, without the orbital moments that spin–orbit coupling brings. The real moments on neptunium, and their order, may be quite different, or they may vanish.", "With moments on an open 5f shell, the gap in r²SCAN+rVV10 was typically one to two thirds of HSE06's in our tests, both without spin–orbit coupling, which may narrow them.", "With spin–orbit coupling a gap in r²SCAN+rVV10 is usually too narrow, so it needn't be nearer the real one than the gap without.", "r²SCAN+rVV10 can choose the wrong magnetic order, or give one to a crystal that really has none."], "caution": "The crystal's structure or ground state is in some doubt; see the notes after the results.", "structure": {"cell": {"a": 7.815, "b": 13.497, "c": 8.502, "beta": 107.73}, "sites": [["K", "2a", 0, 0, 0], ["K", "4g", 0, 0.3352, 0], ["Y", "4h", 0, 0.1667, 0.5], ["Np", "2d", 0, 0.5, 0.5], ["Te", "4i", 0.2311, 0, 0.7129], ["Te", "8j", 0.2415, 0.3305, 0.7138]], "relaxed_in": "r²SCAN+rVV10", "starting_structure": "a calculated one from the Alexandria database"}, "values": {"refractive_index_at_long_wavelengths": 2.42, "electronic_permittivity": 5.85, "refractive_index_at_589_nm": 2.68, "refractive_index_at_589_nm_by_polarisation": {"perpendicular to the ab plane": 2.46, "along b": 2.72, "along a": 2.88}, "birefringence_at_long_wavelengths": 0.205, "birefringence_at_589_nm": 0.425, "abbe_number": null, "onset_of_direct_absorption_at_1_per_μm_eV": 2.28, "onset_above_band_gap_eV": 0.65, "onset_of_direct_absorption_at_10_per_μm_eV": 3.0, "direct_absorption_at_589_nm_per_μm": 0, "efficiency_of_an_ideal_solar_cell_0.5_μm_thick_by_direct_absorption_percent": 11.6}, "ground_state": {"method": "r²SCAN+rVV10", "program": "dft", "energy_above_hull_meV_per_atom": 0, "magnetic_order": "ferromagnetic", "kind_of_order_is_decided_in_this_method": false}, "notes_on_the_results": {"notes": ["Every transition is moved up by 0.89 eV, which makes the least direct gap 2.20 eV, as in HSE06. The band gap in HSE06 is 1.63 eV, and without phonons nothing is absorbed between the two.", "The transition across r²SCAN+rVV10's least direct gap, at the zone-boundary point k = (0.5, 0.5, −0.5), is weak: its Kane energy 2|p|²/m is 0.22 eV, as a mean over polarisations. The first transition at that point whose mean Kane energy is 1 eV or more lies 1.29 eV higher.", "Some polarisation reaches 1 per μm at 2.22 eV, and at 2.41 eV all of them do, a spread of 0.19 eV. The first polarisation lies along a and the last perpendicular to the ab plane, 87° apart.", "Up to 9 eV, the mean ε₂, smoothed by 0.1 eV, has peaks of 8.9 at 3.9 eV and 8.3 at 6.0 eV.", "The mean index rises by 0.2769 from 656 to 486 nm, for an Abbe number of 6.1, which doesn't count, since the crystal absorbs at or near those wavelengths.", "The mean indices, the absorption, its onsets and the efficiency are from n and k averaged over the three principal polarisations, whose permittivities are the eigenvalues of the complex tensor. The electronic permittivity is the mean of those eigenvalues in the static limit, and so needn't be the mean index squared.", "Sunlight (AM1.5G) offers 24.5 mA/cm² above the band gap of 1.63 eV, of which a film 500 nm thick on a mirror, with no reflection at its front, absorbs 9.6 by direct transitions. With only the radiative loss of a perfect absorber with that gap, a film's efficiency would be 11.6%. With so indirect a gap a real film also absorbs with a phonon's help, as silicon does, and could be far more efficient.", "The remaining notes are on the crystal's structure and ground state.", "The magnetic order is undecided, since the lowest states are too close to rank with confidence.", "The gap depends on the order: in r²SCAN+rVV10 and on the same k-points, another state, with opposed spins and no net moment, has a gap that is 0.20 eV wider.", "A run with spin–orbit coupling can settle in several states, so it was started both afresh and from the saved density of a run without the coupling. The start from the density gives the values with the coupling, since it ended 180 meV per Np atom below the fresh start, which had a gap of 0.51 eV. These starts can't rule out a still lower state. Each run that read the density was on the DFT code, and its time includes a repeat of the run that saved it."]}, "run_times": {"this_property": ["HSE06 single point with band energies (12 atoms, 3×3×3 k-mesh, bands at 5 k-points, spin-polarised): 7.4 min on 16 vCPUs (Intel Xeon).", "HSE06 single point with band energies (12 atoms, 3×3×3 k-mesh, bands at 5 k-points, spin-polarised): 7.0 min on 32 vCPUs (Intel Xeon).", "PBEsol+U single point, 3 runs (12 atoms, 8 k-points, spin-polarised): 18 s to 3.0 min each on 4 vCPUs (Intel Xeon), summing to 3.9 min.", "PBEsol+U search for the lowest filling of the orbitals (12 atoms, 8 k-points, spin-polarised, light settings): 2.4 min on 4 vCPUs (Intel Xeon).", "r²SCAN+rVV10 single point with independent-particle optics, 2 runs (12 atoms, 120 k-points, spin-polarised): 2.5 min (1 k-point for the optics, 43 empty bands) and 23 min (95 empty bands, k·p interpolation between the k-points) on 16 vCPUs (Intel Xeon).", "Together these used 13 vCPU-hours."]}}